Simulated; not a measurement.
{"material": "amorphous Zn₆₆Si₂₂Ga₁₂ oxide", "family": "amorphous oxide semiconductors", "design": {"base": "Zn", "second": "Si", "second_percent": 22, "third": "Ga", "third_percent": 12, "fourth": null, "fourth_percent": 0}, "nominal_atomic_percent": {"Ga": 5.26, "O": 56.14, "Si": 9.65, "Zn": 28.95}, "method": "One cell of this glass, which learned potentials quenched from the melt and DFT then relaxed. One cell's values scatter about the glass's. Springs kept the hot anions from pairing. So fast a quench leaves more disorder than a real glass has, and the composition may really crystallise or unmix. VASP then calculated the cells in r²SCAN+rVV10 at one k-point, without spin. A cell counts as relaxed if no force is over 0.15 eV/Å. A learned potential proposes how the ions follow a strain or a field, and directions in which it slides are pinned. That can leave one cell's modulus a fifth too high. The moduli are Voigt's averages, an upper bound. Neighbours are counted within 1.32 times the cation's usual distance to its three nearest anions, and their means are over the cations. The mean bond length averages each kind of bond's median. The formation energy is from the elements' crystals and molecules, whose runs had their own cutoff and k-meshes, with no correction. The electrons' responses are plain r²SCAN's. ε∞ is from our DFT code, by perturbation theory on a 3×3×3 mesh, with the cells as VASP had relaxed them. The ions' part of κ is VASP's, with Born charges from a finite field at one k-point. The spectrum is VASP's, of independent electrons on a 3×3×3 mesh, with the empty bands raised by HSE06's shift. Tauc's line is fitted where α is 30,000 to 200,000 per cm, and no gap is given where it ends well below the cells' lowest transitions. The index is at 633 nm, from our DFT code's ε∞, with that spectrum's dispersion.", "check_against_measurements": {"summary": "Against measurements on dense films and bulk glasses of oxides and oxynitrides, this method's mean error, and its root-mean-square error in a change, were: density 1% low and 5% (45 cases); Young's modulus 18% low and 21% (29 cases); index 1% high and 3% (34 cases); dielectric constant κ 3% low and 37% (76 cases); Tauc gap 13% low and 23% (31 cases, and 1 with no value). Over amorphous materials of all sorts, they were 1% high and 2% for 50 bond lengths, and 1% high and 13% for 53 coordination numbers. No formation energy or thermal conductivity was compared. Those cases had ε∞ from VASP's finite field at one k-point, so the index and κ with our DFT code's ε∞ haven't been compared with measurements.", "properties": {"density": {"bar": "met", "least_change_taken_as_resolved": "12%"}, "Young's modulus": {"bar": "missed, with an error in a change of 21% (23% among films), against a bar of 11% and 64% for predicting no change", "least_change_taken_as_resolved": "26%"}, "refractive index": {"bar": "missed, with an error in a change of 4.1% among films, against a bar of 3.5% and 19% for predicting no change", "least_change_taken_as_resolved": "7%"}, "dielectric constant κ": {"bar": "missed, with an error in a change of 37% (45% among films), against a bar of 15% and 90% for predicting no change", "least_change_taken_as_resolved": "57%"}, "mean bond length": {"bar": "missed, with an error in a change of 2.7% among films, against a bar of 2% and 22% for predicting no change", "least_change_taken_as_resolved": "4%"}, "mean coordination number": {"bar": "missed, with an error in a change of 13% (15% among films), against a bar of 10% and 69% for predicting no change", "least_change_taken_as_resolved": "17%"}}}, "atoms_in_the_cell": {"Ga": 6, "O": 56, "Si": 9, "Zn": 29}, "density_g_per_cm3": 4.719, "youngs_modulus_gpa": 89.689, "mean_coordination": 4.227, "mean_bond_length_angstrom": 1.911, "formation_energy_ev_per_atom": -2.014, "static_dielectric_constant": 10.179, "refractive_index": 1.867, "bulk_modulus_gpa": 87.15, "shear_modulus_gpa": 33.756, "electronic_dielectric_constant": 3.388, "hse06_gap_between_levels_at_gamma_ev": 3.45, "failures": [], "structure_from_the_learned_potential": {"cubic_cell_side_angstrom": 10.722, "positions_angstrom": {"Ga": [[9.115, 0.717, 3.66], [10.16, 6.267, 4.848], [6.393, 5.546, 8.887], [10.232, 9.992, 1.228], [2.219, 0.557, 0.009], [4.737, 8.794, 6.616]], "O": [[1.687, 10.277, 9.285], [0.914, 8.741, 6.253], [10.288, 6.918, 9.152], [6.874, 5.961, 7.148], [9.137, 2.457, 6.297], [9.017, 7.137, 6.055], [7.697, 0.577, 8.553], [7.971, 2.261, 3.179], [6.141, 8.26, 3.072], [5.056, 6.79, 9.166], [9.271, 7.244, 1.679], [0.893, 0.617, 1.368], [0.353, 7.413, 3.743], [10.522, 2.031, 3.316], [10.568, 1.815, 8.517], [3.832, 10.474, 0.349], [6.257, 2.113, 6.979], [5.539, 0.118, 2.67], [5.58, 3.918, 9.247], [7.599, 0.288, 4.805], [4.737, 4.29, 6.611], [1.664, 3.096, 1.971], [1.795, 3.697, 5.557], [7.845, 8.297, 8.151], [0.972, 5.999, 1.617], [10.701, 4.265, 7.496], [0.913, 6.137, 6.056], [8.579, 3.587, 8.695], [4.321, 7.124, 1.566], [9.714, 10.282, 6.939], [4.893, 9.764, 8.189], [2.449, 2.314, 10.296], [9.657, 4.866, 3.846], [4.726, 10.229, 5.469], [9.8, 9.54, 10.206], [4.241, 2.657, 1.518], [4.789, 2.315, 4.814], [0.738, 8.611, 1.385], [1.387, 0.586, 6.122], [3.475, 8.396, 3.772], [6.688, 2.044, 0.254], [4.851, 6.143, 4.022], [8.729, 10.458, 2.092], [6.8, 3.986, 5.022], [6.678, 4.652, 1.738], [2.436, 4.943, 7.928], [3.308, 1.89, 7.498], [2.434, 1.051, 3.543], [3.276, 4.697, 0.295], [2.54, 7.66, 9.868], [10.371, 10.264, 4.364], [7.706, 6.06, 10.1], [6.832, 8.876, 0.052], [6.425, 8.133, 5.961], [3.638, 7.356, 6.558], [9.411, 4.186, 0.81]], "Si": [[0.224, 10.204, 5.872], [4.688, 7.502, 3.108], [0.115, 7.286, 2.125], [5.661, 3.188, 5.895], [1.206, 1.63, 2.681], [2.891, 3.247, 0.831], [1.373, 4.67, 6.718], [7.605, 7.391, 6.852], [9.739, 2.973, 7.719]], "Zn": [[3.832, 3.573, 8.284], [5.037, 6.041, 5.978], [2.086, 7.747, 5.073], [8.192, 5.739, 1.346], [6.046, 4.765, 3.453], [2.641, 2.015, 5.393], [8.055, 2.881, 1.336], [3.809, 10.397, 3.627], [9.616, 0.122, 8.814], [2.647, 6.44, 0.724], [10.61, 7.531, 7.369], [0.75, 8.395, 9.917], [4.771, 0.79, 7.008], [7.007, 2.376, 9.028], [8.069, 0.762, 6.614], [9.49, 5.08, 9.681], [5.484, 7.546, 0.128], [8.708, 3.417, 4.662], [8.592, 7.876, 9.986], [6.508, 9.502, 4.523], [3.53, 9.31, 9.521], [5.186, 0.998, 0.932], [3.27, 6.568, 8.433], [6.254, 1.546, 3.764], [1.609, 1.089, 7.981], [5.483, 3.82, 0.472], [6.955, 9.647, 1.803], [0.017, 4.315, 2.237], [6.726, 9.736, 9.015]]}}, "structure_relaxed_by_dft": {"cubic_cell_side_angstrom": 10.681, "positions_angstrom": {"Ga": [[9.066, 0.722, 3.654], [10.122, 6.263, 4.822], [6.386, 5.489, 8.828], [10.188, 9.964, 1.228], [2.209, 0.565, 0.004], [4.704, 8.758, 6.595]], "O": [[1.676, 10.241, 9.239], [0.937, 8.718, 6.234], [10.256, 6.884, 9.123], [6.891, 5.912, 7.102], [9.086, 2.431, 6.269], [8.992, 7.142, 6.02], [7.672, 0.571, 8.529], [7.924, 2.261, 3.177], [6.14, 8.184, 3.064], [5.045, 6.746, 9.086], [9.239, 7.252, 1.676], [0.87, 0.644, 1.353], [0.377, 7.405, 3.726], [10.482, 2.045, 3.321], [10.527, 1.839, 8.495], [3.818, 10.434, 0.362], [6.228, 2.093, 6.948], [5.523, 0.093, 2.67], [5.561, 3.873, 9.218], [7.556, 0.281, 4.791], [4.711, 4.285, 6.634], [1.671, 3.103, 1.972], [1.797, 3.688, 5.508], [7.814, 8.265, 8.124], [0.965, 5.982, 1.598], [10.629, 4.269, 7.414], [0.925, 6.126, 6.019], [8.526, 3.598, 8.66], [4.323, 7.08, 1.539], [9.681, 10.241, 6.908], [4.874, 9.73, 8.171], [2.467, 2.325, 10.255], [9.596, 4.868, 3.814], [4.688, 10.197, 5.447], [9.757, 9.507, 10.167], [4.245, 2.661, 1.546], [4.748, 2.347, 4.785], [0.763, 8.598, 1.371], [1.373, 0.607, 6.069], [3.465, 8.357, 3.736], [6.677, 2.013, 0.263], [4.791, 6.091, 4.004], [8.676, 10.433, 2.08], [6.764, 3.989, 5.023], [6.663, 4.629, 1.75], [2.389, 4.903, 7.921], [3.291, 1.879, 7.479], [2.434, 1.041, 3.51], [3.294, 4.691, 0.281], [2.53, 7.627, 9.822], [10.329, 10.209, 4.324], [7.649, 6.042, 10.092], [6.816, 8.826, 0.053], [6.385, 8.089, 5.937], [3.604, 7.316, 6.529], [9.393, 4.164, 0.805]], "Si": [[0.227, 10.162, 5.834], [4.674, 7.448, 3.084], [0.129, 7.281, 2.112], [5.625, 3.19, 5.893], [1.2, 1.637, 2.672], [2.903, 3.251, 0.842], [1.364, 4.654, 6.675], [7.581, 7.364, 6.82], [9.683, 2.978, 7.682]], "Zn": [[3.782, 3.548, 8.311], [5.018, 6.019, 5.954], [2.094, 7.704, 5.047], [8.173, 5.722, 1.375], [5.963, 4.693, 3.441], [2.663, 2.012, 5.356], [8.03, 2.872, 1.338], [3.781, 10.338, 3.591], [9.594, 0.128, 8.78], [2.644, 6.427, 0.719], [10.584, 7.506, 7.343], [0.75, 8.377, 9.876], [4.753, 0.772, 7.017], [6.974, 2.355, 8.997], [8.018, 0.739, 6.596], [9.462, 5.073, 9.667], [5.524, 7.435, 0.107], [8.662, 3.42, 4.653], [8.566, 7.849, 9.957], [6.458, 9.464, 4.494], [3.529, 9.262, 9.503], [5.177, 0.99, 0.934], [3.242, 6.526, 8.394], [6.207, 1.541, 3.753], [1.586, 1.096, 7.929], [5.484, 3.814, 0.474], [6.932, 9.587, 1.801], [0.028, 4.298, 2.239], [6.699, 9.698, 8.995]]}}, "run_times": ["r²SCAN response to a field in our DFT code, 4 runs (96 to 100 atoms): 24 to 30 s each on one H100."]}